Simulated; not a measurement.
{"formula": "C8H7CoNO5", "space_group": "P-1", "property": "effective masses", "method": {"name": "r²SCAN+rVV10 without spin–orbit coupling or phonons, as the bare bands' conductivity masses, averaged over each edge's carriers at 300 K", "program": "The DFT code and BoltzTraP2 26.3.1", "known_error": "We have no test on magnets or on bands as narrow as its electrons' and holes', whose masses depend strongly on the functional, and whose real carriers often hop as small polarons."}, "notes": ["A carrier's mass is the harmonic mean over directions.", "The distance to the next band is the least at one k-point, among the states within 0.1 eV of the edge.", "The moments are held in their order, which a real crystal may have lost at 300 K. Another order, even of nearly the same energy, can halve or double a heavy mass.", "Values are capped at 50 mₑ. A heavier mass is only rough, and the interpolation's noise can make it far too light.", "Coordinates of k are in the reciprocal axes of the conventional cell.", "The remaining notes are on the crystal's structure and ground state.", "Without a U, the gap in r²SCAN+rVV10 of a compound with moments on an open d shell can be several times too narrow.", "r²SCAN+rVV10 can choose the wrong magnetic order, or give one to a crystal that really has none."], "caution": "Some of these results are doubtful; see the notes after them.", "values": {"electron_mass_mₑ": "over 50", "electron_masses_by_direction_mₑ": {"at 10° from c": 32, "at 12° from [110]": "over 50", "at 9° from [1−10]": "over 50"}, "electron_mass_within_layers_mₑ": 49, "electron_density_of_states_mass_mₑ": 19, "effective_density_of_conduction_states_at_300_K_per_cm3": 2.1e+21, "conduction_bottom_at": "zone-boundary point k = (0, 0.5, −0.5)", "distance_to_the_next_conduction_band_of_its_spin_eV": 0.34, "hole_mass_mₑ": "over 50", "hole_masses_by_direction_mₑ": {"at 17° from [011]": "over 50", "at 10° from [01−1]": "over 50", "at 10° from the normal to the bc plane": "over 50"}, "hole_mass_within_layers_mₑ": "over 50", "hole_density_of_states_mass_mₑ": 21, "effective_density_of_valence_states_at_300_K_per_cm3": 2.4e+21, "valence_top_at": "zone-boundary point k = (0, 0.5, −0.5)", "distance_to_the_next_valence_band_of_its_spin_eV": 0.06}, "structure": {"cell": {"a": 6.412, "b": 6.974, "c": 9.641, "alpha": 107.5, "beta": 94.97, "gamma": 98.2}, "sites": [["N", "2i", 0.1369, 0.2596, 0.2061], ["H", "2i", 0.0342, 0.2132, 0.11], ["H", "2i", 0.0807, 0.37, 0.2808], ["H", "2i", 0.0839, 0.4875, 0.8789], ["H", "2i", 0.1853, 0.8587, 0.5559], ["H", "2i", 0.3366, 0.9765, 0.705], ["H", "2i", 0.3087, 0.1198, 0.9626], ["H", "2i", 0.4233, 0.5585, 0.3951], ["Co", "2i", 0.1072, 0.0125, 0.2982], ["C", "2i", 0.1679, 0.2884, 0.6094], ["C", "2i", 0.2433, 0.5403, 0.8616], ["C", "2i", 0.2871, 0.8117, 0.1014], ["C", "2i", 0.3151, 0.4483, 0.73], ["C", "2i", 0.3428, 0.3328, 0.1813], ["C", "2i", 0.3773, 0.6984, 0.9712], ["C", "2i", 0.4141, 0.2412, 0.0485], ["C", "2i", 0.478, 0.4874, 0.2918], ["O", "2i", 0.0233, 0.762, 0.3691], ["O", "2i", 0.0889, 0.8181, 0.0848], ["O", "2i", 0.1938, 0.8973, 0.6626], ["O", "2i", 0.24, 0.2141, 0.4913], ["O", "2i", 0.3967, 0.9081, 0.2245]], "relaxed_in": "r²SCAN+rVV10", "starting_structure": "a measured one from the Crystallography Open Database"}, "ground_state": {"method": "r²SCAN+rVV10", "program": "dft", "energy_above_hull_meV_per_atom": 143, "magnetic_order": "antiferromagnetic"}, "notes_on_the_results": {"notes": ["Electrons, whose edge lies at the zone-boundary point k = (0, 0.5, −0.5): 31.9 mₑ at 10° from c, 75 at 12° from [110] and 480 at 9° from [1−10], with a harmonic mean of 64. Within the layers the mass runs from 36.5 mₑ at 21° from [1−1−1] to 75 at 12° from [110], with a harmonic mean of 49.0, or 42.2 with the heavier counted as 50. Their density-of-states mass, with all bands and valleys, is 19.1 mₑ. At the edge's own wavevector, the next band of its spin lies 0.53 eV higher. Among the states within 0.1 eV of the edge, that vertical distance falls to about 0.34 eV.", "Holes, whose edge lies at the zone-boundary point k = (0, 0.5, −0.5): 60 mₑ at 17° from [011], 110 at 10° from [01−1] and 1000 at 10° from the normal to the bc plane, with a harmonic mean of 110. Within the layers the mass runs from 62 mₑ at 6° from [011] to 170 at 16° from [110], with a harmonic mean of 91. Their density-of-states mass, with all bands and valleys, is 21.1 mₑ. At the edge's own wavevector, the next band of its spin lies 0.12 eV lower. Among the states within 0.1 eV of the edge, that vertical distance falls to about 0.06 eV.", "HSE06 puts the conduction bottom at zone-boundary point k = (0, 0, 0.5), so the electrons' masses may differ from these.", "HSE06 puts the valence top at Γ, so the holes' masses may differ from these.", "The gap of these bands, 1.85 eV, is well under HSE06's, 3.58, but HSE06 can overstate the gaps of such compounds, so either may be the nearer."]}, "run_times": {"this_property": ["r²SCAN+rVV10 single point with band energies, 5 runs (44 atoms, 120 k-points, spin-polarised): from 1.7 min (bands at 1 k-point) to 4.0 min (bands at 320 k-points) on 16 vCPUs (AMD EPYC), summing to 14 min.", "BoltzTraP2, band interpolation and Boltzmann transport (44 atoms, 10 bands, 100 irreducible k-points): 3 s on 4 vCPUs (AMD EPYC).", "Together these used 3.7 vCPU-hours."]}}